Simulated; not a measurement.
{"material": "amorphous SiO₂/largely crystalline HfO₂ with an oxide layer of 75% Ca and 25% Li", "family": "dipole layers between amorphous silica and largely crystalline hafnia", "design": {"dopant": "Ca", "codopant": "Li", "share": 25}, "added_cations_1e14_per_cm2": {"Ca": 5.44, "Li": 1.81}, "method": "Learned potentials made this structure. NEP89 quenched the two films, and PET-MAD relaxed them, and then, with every mass set to 25 u, melted the middle of the stack at 5000 K, held it at 3200 K for 4.5 ps, cooled it to 1400 K in 9 ps and then to 100 K, and relaxed it. r²SCAN at 500 eV (PAW, Γ point, dipole correction) then relaxed it for up to 12 steps, towards 0.12 eV/Å. Atoms tagged 0 stayed where the potentials put them, and those tagged 2 moved as one body. The undoped stacks' and crystalline oxides' values were calculated beforehand in the DFT code, with the same PAW files. A threshold shift is the vacuum step of a blank, which is the same stack with a layer of HfO₂, less this stack's.", "check_against_measurements": "This method missed its check: for six elements, differences between mean shifts were 0.32 V off, where 0.25 was allowed and predicting no change gives 0.44. That supports a large change's direction, and not its size. The other quantities are unchecked. No measured shift was compared for Ca. No measured shift was compared for Li.", "limits": "There is no silicon channel, gate metal or fixed charge, and the layer was put at the interface by hand. The potentials have no explicit long-range electrostatics. PET-MAD's energies favour large dipoles more than r²SCAN's do, so it probably exaggerates differences between layers. The slab's free faces can set its gap. The melt's height is fixed by an assumed volume for each oxide, which the added thickness mostly repeats.", "note": "This is one small glass. Its step scatters from glass to glass by 0.6 to 1.2 V, depending on the layer, so only the mean of many is a prediction. A state's shares are as the DFT code divides it among the atoms, and another division would give other shares.", "zero_of_the_shifts": "The blank only adds HfO₂ to HfO₂, which should shift nothing, yet its vacuum step lies 0.26 ± 0.05 V from that of the stack with no layer, for an unknown cause. So the zero of these shifts is unsure by about that much, and those from the blank were mostly more negative than the measured ones.", "threshold_shift_of_all_cells_V": {"mean": -0.834, "standard_error": 0.082, "cells": 124, "mean_from_the_stack_with_no_layer": -0.563}, "r2SCAN": {"vacuum_step_hafnia_less_silica_eV": -0.489, "slab_gap_eV": 4.077, "highest_filled_state_shares": {"O": 0.93, "Si": 0.0, "Hf": 0.04, "Ca": 0.03, "Li": 0.0}, "lowest_empty_state_shares": {"O": 0.5, "Si": 0.02, "Hf": 0.41, "Ca": 0.06, "Li": 0.0}, "threshold_shift_V": -1.191, "largest_force_left_eV_per_angstrom": 0.049, "dopants": {"Ca": {"effective_coordination_number": 4.75, "oxygen_bond_angstrom": 2.333, "share_of_its_oxygens_on_Si": 0.42, "share_of_its_oxygens_on_Hf": 0.71}, "Li": {"effective_coordination_number": 3.21, "oxygen_bond_angstrom": 1.974, "share_of_its_oxygens_on_Si": 0.86, "share_of_its_oxygens_on_Hf": 0.29}}, "Si_O_Si_bridges": 42, "oxygens_on_one_Si": 12, "O_O_bonds": 0}, "structure_from_the_learned_potentials": {"cell_angstrom": [10.5, 10.5, 28.0], "elements": "O O Si O O Si O Si Si O O O Si O O O O O O O O O O Si O O O O O Si Si O Si Si O O O O Si O O O O Si Si O Si Si Si O O Si Si O Si O O O Si O O O Si O Si O O Si O O O Si O O Hf O O O Hf O Hf O O O O O O Hf O O Hf O O O O O Hf O Hf O Hf O Hf O Hf Hf O Hf Hf Hf O Hf O O Hf O O Hf O Hf O Hf O O O O O O O O Hf Hf O Hf O O O O Hf O Hf O O O Ca Ca O Ca Li O O O O O Li Ca Ca Ca O", "tags": "101110010000011110111100011001100101111000100010100000101101001000011010121221211211122112111121122211222212222121212122112212211112111222211212111111111111111", "positions_angstrom": [[7.214, 0.013, 13.347], [4.267, 9.809, 8.615], [3.786, 0.836, 11.684], [1.582, 2.623, 14.514], [0.903, 4.28, 11.549], [1.011, 0.326, 6.568], [6.202, 9.382, 6.695], [6.909, 0.242, 11.799], [4.406, 6.244, 7.037], [1.91, 1.123, 5.467], [3.037, 5.492, 7.428], [6.726, 3.792, 5.007], [10.164, 8.204, 6.455], [1.017, 6.379, 9.912], [7.66, 9.501, 10.997], [2.876, 10.185, 12.5], [8.827, 3.985, 10.84], [7.624, 4.59, 7.425], [2.087, 9.116, 10.215], [6.0, 2.88, 17.256], [3.844, 2.212, 12.465], [3.106, 0.947, 10.184], [8.337, 10.475, 7.686], [10.288, 6.881, 8.997], [7.386, 8.302, 8.734], [1.884, 3.966, 9.165], [5.27, 0.078, 11.623], [5.408, 3.419, 7.289], [9.9, 5.67, 7.991], [1.856, 9.032, 11.861], [4.031, 0.737, 18.463], [10.489, 1.35, 7.274], [3.357, 1.663, 5.993], [1.773, 5.015, 10.369], [8.288, 2.269, 6.354], [3.216, 5.509, 10.917], [6.773, 5.052, 13.286], [3.089, 5.172, 13.449], [7.778, 8.052, 10.273], [9.252, 4.658, 5.503], [2.946, 2.609, 7.274], [0.332, 9.541, 5.842], [2.434, 7.577, 12.376], [2.288, 4.052, 7.603], [7.985, 3.82, 6.035], [8.599, 2.178, 8.989], [7.834, 2.874, 10.221], [4.647, 9.438, 7.074], [2.782, 10.182, 9.187], [0.233, 6.815, 5.82], [1.908, 10.267, 7.792], [6.268, 4.406, 8.278], [8.918, 1.454, 7.592], [4.84, 5.424, 5.671], [3.408, 6.284, 12.359], [10.433, 8.205, 8.07], [0.344, 9.066, 12.352], [6.526, 3.72, 9.706], [7.622, 9.087, 7.349], [9.278, 7.372, 10.207], [4.16, 0.255, 6.221], [5.475, 5.844, 8.245], [9.82, 4.208, 12.104], [4.175, 7.852, 6.827], [10.364, 5.351, 6.459], [8.543, 8.26, 6.296], [1.026, 4.237, 6.602], [6.535, 6.492, 12.614], [6.958, 6.907, 11.08], [4.233, 2.712, 5.077], [7.34, 1.702, 11.221], [5.255, 3.833, 5.692], [5.645, 5.985, 17.351], [6.694, 0.805, 22.932], [9.606, 0.698, 17.564], [6.697, 4.304, 22.942], [1.443, 0.803, 22.933], [0.777, 9.834, 17.258], [2.738, 9.545, 22.564], [3.939, 3.888, 15.681], [9.652, 4.343, 17.561], [9.464, 2.553, 21.173], [5.502, 0.749, 19.15], [0.716, 2.537, 17.13], [9.939, 0.676, 15.403], [9.136, 7.805, 22.985], [6.742, 6.051, 20.981], [8.585, 6.024, 14.75], [5.679, 4.319, 19.385], [6.739, 9.554, 20.975], [4.498, 4.198, 17.51], [0.305, 0.861, 19.298], [0.476, 7.823, 19.32], [2.936, 7.779, 18.934], [6.743, 2.561, 20.979], [4.646, 8.406, 15.673], [1.805, 6.041, 18.82], [1.491, 6.049, 20.981], [2.741, 2.548, 22.566], [6.695, 7.806, 22.934], [7.041, 6.027, 18.79], [8.688, 2.521, 17.247], [7.99, 9.551, 22.559], [4.211, 9.547, 21.173], [0.077, 0.802, 21.459], [7.991, 2.551, 22.563], [3.62, 9.906, 17.63], [7.991, 6.052, 22.566], [2.74, 6.046, 22.568], [0.076, 7.802, 21.46], [3.884, 7.799, 22.991], [10.214, 2.544, 14.856], [3.889, 4.297, 22.993], [8.095, 0.797, 19.088], [5.325, 7.799, 21.463], [8.33, 9.629, 17.216], [4.213, 6.049, 21.18], [1.737, 2.55, 18.917], [1.443, 7.798, 22.936], [0.08, 4.302, 21.463], [3.124, 6.055, 17.143], [1.783, 9.445, 18.937], [9.135, 0.799, 22.984], [9.462, 9.553, 21.167], [0.553, 5.842, 17.292], [3.883, 0.794, 22.986], [1.493, 2.558, 20.979], [9.666, 7.535, 15.022], [0.368, 4.205, 19.301], [3.472, 2.029, 17.62], [7.247, 9.408, 18.918], [5.33, 4.301, 21.467], [7.283, 7.494, 13.671], [7.115, 2.617, 18.798], [8.213, 4.37, 19.015], [4.216, 2.551, 21.179], [1.489, 9.55, 20.977], [9.139, 4.3, 22.987], [5.325, 0.799, 21.461], [8.197, 7.684, 19.073], [4.374, 7.64, 17.403], [1.446, 4.301, 22.941], [9.794, 4.432, 15.404], [9.463, 6.052, 21.177], [9.762, 7.806, 17.315], [2.017, 4.98, 15.441], [2.896, 4.233, 18.898], [4.947, 3.706, 13.812], [2.249, 3.24, 12.849], [9.66, 2.885, 12.997], [9.566, 5.606, 12.88], [8.296, 5.879, 16.893], [4.922, 6.902, 12.582], [5.664, 8.028, 19.039], [10.3, 7.211, 12.03], [5.441, 9.008, 13.838], [2.172, 0.911, 15.957], [9.202, 9.493, 13.998], [2.838, 0.758, 19.579]]}, "structure_after_r2SCAN": {"cell_angstrom": [10.5, 10.5, 28.0], "elements": "O O Si O O Si O Si Si O O O Si O O O O O O O O O O Si O O O O O Si Si O Si Si O O O O Si O O O O Si Si O Si Si Si O O Si Si O Si O O O Si O O O Si O Si O O Si O O O Si O O Hf O O O Hf O Hf O O O O O O Hf O O Hf O O O O O Hf O Hf O Hf O Hf O Hf Hf O Hf Hf Hf O Hf O O Hf O O Hf O Hf O Hf O O O O O O O O Hf Hf O Hf O O O O Hf O Hf O O O Ca Ca O Ca Li O O O O O Li Ca Ca Ca O", "tags": "101110010000011110111100011001100101111000100010100000101101001000011010121221211211122112111121122211222212222121212122112212211112111222211212111111111111111", "positions_angstrom": [[7.205, 0.061, 13.301], [4.267, 9.809, 8.615], [3.856, 0.843, 11.615], [1.655, 2.677, 14.354], [0.946, 4.319, 11.524], [1.011, 0.326, 6.568], [6.202, 9.382, 6.695], [6.962, 0.292, 11.748], [4.406, 6.244, 7.037], [1.91, 1.123, 5.467], [3.037, 5.492, 7.428], [6.726, 3.792, 5.007], [10.164, 8.204, 6.455], [1.047, 6.395, 9.863], [7.751, 9.558, 10.966], [3.011, 10.158, 12.455], [8.885, 4.045, 10.762], [7.624, 4.59, 7.425], [2.118, 9.116, 10.202], [6.167, 3.022, 17.048], [3.931, 2.201, 12.416], [3.106, 0.969, 10.151], [8.337, 10.475, 7.686], [10.288, 6.881, 8.997], [7.386, 8.302, 8.734], [1.887, 3.956, 9.157], [5.341, 0.109, 11.473], [5.408, 3.419, 7.289], [9.9, 5.67, 7.991], [1.924, 9.048, 11.848], [4.185, 0.854, 18.29], [10.489, 1.35, 7.274], [3.357, 1.663, 5.993], [1.8, 5.041, 10.333], [8.288, 2.269, 6.354], [3.26, 5.552, 10.812], [6.825, 5.084, 13.198], [3.176, 5.143, 13.318], [7.821, 8.093, 10.264], [9.252, 4.658, 5.503], [2.946, 2.609, 7.274], [0.332, 9.541, 5.842], [2.447, 7.564, 12.338], [2.288, 4.052, 7.603], [7.985, 3.82, 6.035], [8.599, 2.178, 8.989], [7.873, 2.921, 10.212], [4.647, 9.438, 7.074], [2.786, 10.187, 9.18], [0.233, 6.815, 5.82], [1.908, 10.267, 7.792], [6.268, 4.406, 8.278], [8.918, 1.454, 7.592], [4.84, 5.424, 5.671], [3.457, 6.296, 12.27], [10.433, 8.205, 8.07], [0.425, 9.159, 12.349], [6.542, 3.738, 9.707], [7.622, 9.087, 7.349], [9.313, 7.405, 10.209], [4.16, 0.255, 6.221], [5.475, 5.844, 8.245], [9.853, 4.27, 12.05], [4.175, 7.852, 6.827], [10.364, 5.351, 6.459], [8.543, 8.26, 6.296], [1.026, 4.237, 6.602], [6.564, 6.531, 12.569], [6.981, 6.96, 11.044], [4.233, 2.712, 5.077], [7.403, 1.768, 11.236], [5.255, 3.833, 5.692], [5.783, 6.111, 17.16], [6.864, 0.929, 22.75], [9.755, 0.811, 17.417], [6.867, 4.428, 22.76], [1.613, 0.927, 22.751], [0.942, 9.953, 17.09], [2.908, 9.669, 22.382], [4.017, 3.966, 15.55], [9.809, 4.469, 17.425], [9.634, 2.677, 20.991], [5.662, 0.888, 18.961], [0.864, 2.675, 16.957], [10.067, 0.766, 15.274], [9.305, 7.929, 22.803], [6.912, 6.175, 20.798], [8.665, 6.124, 14.663], [5.839, 4.433, 19.192], [6.909, 9.679, 20.793], [4.64, 4.327, 17.345], [0.479, 0.986, 19.116], [0.647, 7.952, 19.135], [3.106, 7.888, 18.786], [6.913, 2.685, 20.796], [4.634, 8.494, 15.48], [1.96, 6.164, 18.657], [1.661, 6.173, 20.798], [2.911, 2.673, 22.384], [6.865, 7.93, 22.752], [7.188, 6.16, 18.61], [8.849, 2.642, 17.052], [8.16, 9.675, 22.377], [4.381, 9.671, 20.991], [0.247, 0.927, 21.277], [8.161, 2.675, 22.381], [3.78, 10.009, 17.479], [8.161, 6.176, 22.384], [2.909, 6.171, 22.386], [0.246, 7.926, 21.278], [4.054, 7.923, 22.809], [10.31, 2.652, 14.794], [4.059, 4.421, 22.81], [8.261, 0.92, 18.912], [5.495, 7.923, 21.281], [8.489, 9.739, 17.034], [4.383, 6.173, 20.998], [1.903, 2.664, 18.744], [1.612, 7.923, 22.754], [0.25, 4.426, 21.281], [3.255, 6.163, 16.978], [1.957, 9.565, 18.768], [9.305, 0.923, 22.802], [9.632, 9.677, 20.985], [0.691, 5.972, 17.14], [4.053, 0.918, 22.804], [1.663, 2.683, 20.797], [9.759, 7.629, 14.858], [0.532, 4.318, 19.127], [3.616, 2.131, 17.441], [7.408, 9.526, 18.75], [5.5, 4.425, 21.285], [7.289, 7.544, 13.62], [7.263, 2.746, 18.605], [8.364, 4.492, 18.853], [4.386, 2.676, 20.997], [1.659, 9.674, 20.795], [9.309, 4.424, 22.804], [5.495, 0.923, 21.279], [8.362, 7.81, 18.908], [4.492, 7.747, 17.231], [1.616, 4.426, 22.759], [9.954, 4.58, 15.274], [9.633, 6.176, 20.994], [9.922, 7.928, 17.156], [2.106, 5.058, 15.317], [3.057, 4.351, 18.737], [5.066, 3.698, 13.736], [2.361, 3.298, 12.754], [9.651, 2.967, 12.957], [9.596, 5.688, 12.774], [8.427, 6.007, 16.761], [4.951, 6.937, 12.5], [5.838, 8.148, 18.83], [10.35, 7.306, 12.068], [5.428, 9.066, 13.666], [2.299, 0.98, 15.77], [9.238, 9.618, 13.961], [3.014, 0.882, 19.425]]}, "run_times": ["melt and quench of 2 cells with the learned potential PET-MAD, 64 runs (159 atoms): 1,928 to 5,851 s each on 4 vCPUs (AMD EPYC, Intel Xeon).", "r²SCAN relaxation, 124 runs (159 atoms): 124 to 1,254 s each on 16 vCPUs (AMD EPYC, Intel Xeon).", "HSE06 single point, 4 runs (159 atoms): 362 to 1,818 s each on 16 vCPUs (AMD EPYC, Intel Xeon)."]}